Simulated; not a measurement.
{"formula": "C15H12O2S", "space_group": "P-1", "property": "band gap under pressure", "method": {"name": "r²SCAN+rVV10, from cells of slightly less and more volume with the shape and atoms relaxed, at 0 K", "program": "dft", "known_error": "In our tests of r²SCAN on nine mostly stiff crystals without moments, the gap's dE/d ln V was on average 1.0 eV from the measured one and its dE/dP 7 meV per GPa, though a soft crystal's error per GPa can be many times that."}, "notes": ["Its molecules, chains or layers are only weakly bound to one another, so the modulus, and any slope per GPa, is rough.", "The remaining notes are on the crystal's structure and ground state.", "In a crystal of molecules, the gap in r²SCAN+rVV10 was typically 35 to 45% narrower than by G₀W₀ in our tests."], "caution": "Some of these results are doubtful; see the notes after them.", "values": {"gap_slope_with_pressure_meV_per_GPa": -76.4, "gap_slope_with_log_volume_eV": 0.89, "least_direct_gap_slope_with_log_volume_eV": 1.1, "hydrostatic_bulk_modulus_GPa": 11.7}, "structure": {"cell": {"a": 7.892, "b": 9.207, "c": 9.581, "alpha": 113.85, "beta": 110.36, "gamma": 93.81}, "sites": [["C", "2i", 0.0024, 0.112, 0.3553], ["C", "2i", 0.0352, 0.7564, 0.5307], ["C", "2i", 0.106, 0.9261, 0.185], ["C", "2i", 0.1122, 0.0448, 0.7182], ["C", "2i", 0.1413, 0.0901, 0.2883], ["C", "2i", 0.1891, 0.7882, 0.4998], ["C", "2i", 0.1935, 0.6665, 0.0618], ["C", "2i", 0.1955, 0.8272, 0.0849], ["C", "2i", 0.2256, 0.3663, 0.2677], ["C", "2i", 0.2662, 0.0794, 0.6895], ["C", "2i", 0.2703, 0.5682, 0.959], ["C", "2i", 0.277, 0.8869, 0.0042], ["C", "2i", 0.3028, 0.9463, 0.5782], ["C", "2i", 0.3493, 0.6278, 0.8772], ["C", "2i", 0.353, 0.7877, 0.9011], ["H", "2i", 0.0543, 0.3657, 0.5329], ["H", "2i", 0.1092, 0.3923, 0.3024], ["H", "2i", 0.1305, 0.6199, 0.1241], ["H", "2i", 0.1765, 0.3009, 0.1319], ["H", "2i", 0.2246, 0.6896, 0.4139], ["H", "2i", 0.2666, 0.4438, 0.9412], ["H", "2i", 0.2737, 1.009, 0.0168], ["H", "2i", 0.333, 0.4773, 0.3192], ["H", "2i", 0.3513, 0.2023, 0.7467], ["H", "2i", 0.4034, 0.5484, 0.7925], ["H", "2i", 0.4097, 0.8339, 0.8348], ["H", "2i", 0.4218, 0.9654, 0.5506], ["O", "2i", 0.0496, 0.1574, 0.8215], ["O", "2i", 0.4122, 0.3336, 0.5398], ["S", "2i", 0.3404, 0.2398, 0.3529]], "relaxed_in": "r²SCAN+rVV10", "starting_structure": "a measured one from the Crystallography Open Database"}, "ground_state": {"method": "r²SCAN+rVV10", "program": "dft", "energy_above_hull_meV_per_atom": 219, "band_gap_eV": 3.01, "magnetic_order": "none"}, "notes_on_the_results": {"notes": ["With 2% less and more volume (steps of 0.02 in ln V), and the shape and atoms relaxed, the pressure changes by +0.26 and −0.21 GPa, which is a bulk modulus of 11.7 GPa. Each 1% of volume changes a by 0.22%, b by 0.56% and c by 0.35%, and the angles too.", "The r²SCAN+rVV10 gap changes by −19 meV when squeezed and by +16 meV when stretched, so dE/d ln V is 0.89 eV and dE/dP is −76.4 meV per GPa.", "The least direct gap changes by −23 meV when squeezed and by +21 meV when stretched, so its dE/d ln V is 1.10 eV and its dE/dP is −94.5 meV per GPa.", "A slope of under 1 eV in the volume is within the method's error, so even its sign is unsure."]}, "run_times": {"this_property": ["r²SCAN+rVV10 relaxation in a fixed cell, 11 runs (60 atoms, 80 k-points): from 34 s (1 step) to 4.4 min (11 steps) on 16 vCPUs (Intel Xeon), summing to 26 min.", "r²SCAN+rVV10 single point with band energies, 3 runs (60 atoms, 3×3×3 k-mesh, bands at 66 k-points): 24 to 31 s each on 16 vCPUs (Intel Xeon), summing to 80 s.", "Together these used 7.4 vCPU-hours."]}}